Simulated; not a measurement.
{"formula": "Ni2CoSe6", "space_group": "C2/m", "property": "relaxed structure and formation energy", "method": {"name": "r²SCAN+rVV10", "program": "dft", "known_error": "On layered crystals in our tests, it missed measured formation enthalpies by 0.08 eV per atom and volumes by 1.9% on average. Its competing phases and elements may have used any of our builds. Put on one zero, their energies agreed within 0.13 meV per atom in nine of ten, but about one magnetic run in fifty ended in another state."}, "notes": ["A learned potential took the relaxation's first steps, and DFT finished it. No distortion of lower symmetry was looked for, except any that an order of spins or orbitals brings, so the crystal may be unstable against one.", "The hull is built from a list of measured and predicted phases of these elements, in the same method. Most of those were relaxed by a learned potential and then loosely by DFT, which in a few left the potential's cell as it was.", "In our tests the cohesive energies of 22 transition metals missed by 0.4 eV per atom on average, and a compound carries its elements' errors in proportion.", "The states at the Fermi level are averaged over about 0.1 eV.", "A label such as Se1 counts that element's sites, in the structure's order.", "The formation energy is relative to ferromagnetic fcc Ni, ferromagnetic fcc Co (lower in r²SCAN+rVV10 than its usual form) and trigonal Se.", "Our list of phases has no other structure of this formula, so none was compared."], "caution": "Some of these results are doubtful; see the notes after them.", "structure": {"cell": {"a": 10.697, "b": 3.569, "c": 10.618, "beta": 121.68}, "sites": [["Ni", "4i", 0.3332, 0, 0.6672], ["Co", "2a", 0, 0, 0], ["Se", "4i", 0.1061, 0, 0.4385], ["Se", "4i", 0.2266, 0, 0.2249], ["Se", "4i", 0.44, 0, 0.1054]], "relaxed_in": "r²SCAN+rVV10", "before_relaxation": {"source": "a calculated one from the Alexandria database", "space_group": "C2/m", "cell": {"a": 10.963, "b": 3.62, "c": 10.076, "beta": 113.5}, "sites": [["Ni", "4i", 0.3343, 0, 0.6672], ["Co", "2a", 0, 0, 0], ["Se", "4i", 0.1222, 0, 0.4648], ["Se", "4i", 0.2083, 0, 0.1997], ["Se", "4i", 0.4553, 0, 0.128]]}}, "values": {"formation_energy_eV_per_atom": -0.318, "energy_above_hull_meV_per_atom": 34, "cohesive_energy_eV_per_atom": 3.76, "band_gap_eV": 0.0, "states_at_fermi_level_per_eV_per_atom": 0.29, "unenhanced_sommerfeld_coefficient_mJ_per_K2_per_mol_of_atoms": 0.69, "density_g_per_cm3": 6.26, "volume_Å3_per_atom": 19.16, "magnetic_order": "none", "dimensions_of_bonding": 2, "is_polar": false, "nearest_neighbours_Å": {"Co–Se": 2.34, "Ni–Se": 2.36}, "neighbours": {"Ni": "6 Se (1 at 2.36, 3 at 2.37 and 2 at 2.38 Å) [NiSe₆ octahedron, angles 83 to 98°]", "Co": "6 Se (2 at 2.34 and 4 at 2.37 Å) [CoSe₆ octahedron, angles 82 to 98°]", "Se1": "3 Ni at 2.37 Å", "Se2": "1 Co at 2.34 Å and 2 Ni at 2.38 Å", "Se3": "1 Ni at 2.36 Å and 2 Co at 2.37 Å"}, "shortest_distances_of_other_pairs_Å": {"Ni–Co": 3.5, "Ni–Ni": 3.51, "Co–Co": 3.57}, "lowest_mixture_of_other_formulas": [{"formula": "NiSe2", "space_group": "Pa-3", "share_of_atoms": 0.667, "formation_energy_eV_per_atom": -0.346, "structure_is_from": "the Materials Project"}, {"formula": "CoSe2", "space_group": "Pnnm", "share_of_atoms": 0.333, "formation_energy_eV_per_atom": -0.363, "structure_is_from": "the Materials Project"}], "energy_above_that_mixture_meV_per_atom": 34}, "notes_on_the_results": {"notes": ["In a separate calculation of its elastic constants at 0 K, a strain lowered the structure's energy, so it came out mechanically unstable. These values are for it undistorted.", "Through its 6 Se, Ni shares edges with 4 Ni and 2 Co. Through its 6 Se, Co shares edges with 4 Ni and 2 Co.", "The strongest bonds, judged by their lengths, form layers, and the shortest contact between those is Se–Se at 3.14 Å.", "No lower state came from starting with parallel or opposed spins."]}, "run_times": {"relaxation_and_ground_state": ["The learned potential PET-OMat, first guess at the structure, which DFT may not use (9 atoms): 7 s on 4 vCPUs (AMD EPYC).", "r²SCAN+rVV10 single point (9 atoms, 54 k-points, spin-polarised): 19 s on 4 vCPUs (AMD EPYC).", "r²SCAN+rVV10 single point, 28 runs (light settings): from 7 s (9 atoms, 288 k-points) to 47 s (18 atoms, 144 k-points, spin-polarised) on 16 vCPUs (AMD EPYC), summing to 8.8 min.", "r²SCAN+rVV10 relaxation, 3 runs (9 atoms): from 15 s (225 k-points, 7 steps) to 34 s (540 k-points, 5 steps) on 16 vCPUs (AMD EPYC), summing to 78 s.", "r²SCAN+rVV10 single point with band energies (9 atoms, 288 k-points, bands at 368 k-points): 24 s on 16 vCPUs (AMD EPYC).", "Together these used 2.8 vCPU-hours."]}}